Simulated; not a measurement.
{"formula": "SrBi2B4O10", "space_group": "P-1", "property": "dielectric response", "method": {"name": "r²SCAN perturbation theory, at 0 K", "program": "dft", "known_error": "In our tests of r²SCAN on salts of Pb or Bi, without spin–orbit coupling, the static permittivity was typically 17% from the measured one and up to 68% (12 crystals), and no electronic permittivity under 10 was compared with a measurement."}, "notes": ["The indices and the reflectance, at normal incidence, hold well below the gap and above the vibrations, and the polarisability is by Clausius and Mossotti's relation. A single permittivity is a mean over directions, and the single index and the reflectance follow from the mean electronic permittivity. The principal indices are listed lowest first, and the birefringence is their spread.", "Tensors have x along a and y in the plane of a and b, and a Born tensor is that of the atom at its site's listed position, with a row for each direction of the field. An element's sites are numbered in the structure's order.", "The listed frequencies are harmonic, at Γ and transverse, with each degenerate set given once. Stability away from Γ wasn't calculated.", "The remaining notes are on the crystal's structure and ground state.", "With spin–orbit coupling a gap in r²SCAN is usually too narrow, so it needn't be nearer the real one than the gap without."], "structure": {"cell": {"a": 6.814, "b": 6.896, "c": 9.823, "alpha": 96.16, "beta": 109.12, "gamma": 101.61}, "sites": [["Sr", "2i", 0.0344, 0.3488, 0.166], ["Bi", "2i", 0.2653, 0.8613, 0.3361], ["Bi", "2i", 0.3017, 0.4775, 0.5978], ["B", "2i", 0.1542, 0.8921, 0.6326], ["B", "2i", 0.2005, 0.1998, 0.8248], ["B", "2i", 0.3975, 0.7042, 0.073], ["B", "2i", 0.4136, 0.2498, 0.0956], ["O", "2i", 0.0595, 0.317, 0.7493], ["O", "2i", 0.0824, 0.6842, 0.6056], ["O", "2i", 0.1149, 0.985, 0.7516], ["O", "2i", 0.211, 0.6681, 0.0947], ["O", "2i", 0.2202, 0.2085, 0.982], ["O", "2i", 0.2513, 0.9941, 0.5517], ["O", "2i", 0.3553, 0.6073, 0.4142], ["O", "2i", 0.3964, 0.7269, 0.933], ["O", "2i", 0.4125, 0.2799, 0.8176], ["O", "2i", 0.4226, 0.2774, 0.2363]], "relaxed_in": "r²SCAN", "starting_structure": "a calculated one from the Materials Project"}, "values": {"static_permittivity": 12.8, "electronic_permittivity": 3.59, "ionic_permittivity": 9.25, "refractive_index": 1.89, "principal_refractive_indices": [1.844, 1.907, 1.933], "birefringence": 0.089, "reflectance_below_the_gap": 0.096, "electronic_polarisability_Å3_per_formula_unit": 23.2, "static_permittivity_tensor": [[17.7, -0.35, 1.2], [-0.35, 8.96, 0.34], [1.2, 0.34, 11.9]], "electronic_permittivity_tensor": [[3.72, 0.03, -0.03], [0.03, 3.41, -0.04], [-0.03, -0.04, 3.64]], "born_charges_e": [{"site": "Sr", "mean": 2.57, "tensor": [[2.62, 0.15, -0.12], [0.08, 2.34, -0.06], [0.08, -0.01, 2.77]]}, {"site": "Bi1", "mean": 3.71, "tensor": [[3.84, -0.3, -0.09], [-0.22, 3.55, 0.5], [-0.06, 0.3, 3.74]]}, {"site": "Bi2", "mean": 4.32, "tensor": [[5.05, 0.02, 0.18], [0.03, 3.99, -0.72], [0.23, -0.4, 3.93]]}, {"site": "B1", "mean": 2.2, "tensor": [[1.61, 0.33, -1.34], [0.13, 3.15, 0.43], [-1.09, -0.1, 1.85]]}, {"site": "B2", "mean": 2.69, "tensor": [[2.49, -0.5, 0.49], [0.05, 2.3, 0.19], [0.27, -0.03, 3.27]]}, {"site": "B3", "mean": 2.24, "tensor": [[3.02, 0.44, 0], [0.17, 0.79, -0.45], [-0.31, -0.59, 2.9]]}, {"site": "B4", "mean": 2.22, "tensor": [[2.28, 0.14, 0.09], [0.15, 0.69, 0], [-0.56, -0.13, 3.7]]}, {"site": "O1", "mean": -2.1, "tensor": [[-2.78, -0.2, -0.55], [-0.29, -1.88, 0.13], [-0.45, 0.13, -1.65]]}, {"site": "O2", "mean": -2.14, "tensor": [[-2.22, 0.44, -0.13], [0.14, -2.81, -0.35], [-0.17, -0.22, -1.39]]}, {"site": "O3", "mean": -1.96, "tensor": [[-1.67, 0.32, 0.61], [0.61, -2.27, -0.79], [0.47, -0.53, -1.94]]}, {"site": "O4", "mean": -2.0, "tensor": [[-2.33, -0.18, 0.52], [-0.16, -1.19, -0.06], [0.47, -0.24, -2.47]]}, {"site": "O5", "mean": -1.86, "tensor": [[-1.52, 0.04, -0.34], [-0.08, -0.86, -0.08], [-0.19, 0.06, -3.18]]}, {"site": "O6", "mean": -1.94, "tensor": [[-2.02, -0.43, 0.85], [-0.25, -1.76, -0.19], [0.82, 0.2, -2.06]]}, {"site": "O7", "mean": -2.31, "tensor": [[-2.31, 0.47, 0.17], [0.4, -2.64, 1.08], [0.21, 1.09, -1.97]]}, {"site": "O8", "mean": -1.73, "tensor": [[-2.13, -0.35, 0.49], [-0.24, -0.67, 0.34], [0.82, 0.43, -2.39]]}, {"site": "O9", "mean": -1.9, "tensor": [[-2.41, -0.06, -0.6], [-0.27, -1.21, 0.34], [-0.56, 0.41, -2.08]]}, {"site": "O10", "mean": -2.02, "tensor": [[-1.5, -0.33, -0.22], [-0.26, -1.53, -0.32], [0.02, -0.38, -3.02]]}], "infrared_active_frequencies_cm-1": [67, 87, 106, 108, 119, 131, 138, 145, 157, 166, 179, 188, 203, 213, 222, 238, 254, 277, 305, 358, 374, 386, 422, 434, 486, 496, 530, 546, 576, 627, 649, 693, 694, 700, 720, 762, 829, 911, 942, 1004, 1011, 1062, 1190, 1253, 1296, 1348, 1369, 1446], "permittivity_that_each_adds": [1.65, 0.1, 0.56, 0.38, 0.24, 0.57, 0.14, 0.46, 0.54, 0.65, 0.55, 0.69, 0.27, 0.12, 0.33, 0.03, 0.22, 0.11, 0.11, 0.06, 0.15, 0.01, 0.09, 0.05, 0.01, 0.05, 0.08, 0.12, 0.05, 0.01, 0.01, 0.03, 0.04, 0.01, 0.02, 0.0, 0.1, 0.05, 0.05, 0.05, 0.06, 0.02, 0.07, 0.09, 0.1, 0.03, 0.05, 0.05], "other_optical_frequencies_cm-1": [63, 75, 76, 83, 89, 110, 113, 124, 136, 141, 156, 158, 168, 179, 190, 202, 219, 227, 238, 273, 274, 292, 358, 359, 391, 423, 436, 480, 490, 535, 563, 578, 629, 651, 665, 707, 715, 742, 761, 832, 915, 936, 1006, 1013, 1061, 1205, 1236, 1310, 1339, 1379, 1458], "highest_polar_longitudinal_frequency_cm-1": 1484}, "ground_state": {"method": "r²SCAN", "program": "dft", "energy_above_hull_meV_per_atom": 0, "magnetic_order": "none"}, "notes_on_the_results": {"notes": ["Of the 9.25 that the ions add to the mean permittivity, 1.65 comes from the vibration at 67 cm⁻¹ (kinetic energy 87% Bi). The polar vibrations' mean frequency, weighted by what each adds and taken over inverse squares, is 119 cm⁻¹.", "The lowest optical vibration's kinetic energy is 74% Bi and 15% O, and the highest one's 75% B and 25% O.", "The structure's symmetry forbids piezoelectricity.", "The remaining notes are on the crystal's structure and ground state.", "Without spin–orbit coupling, a wide gap in r²SCAN of an oxide of Bi is typically within about 10% of the measured edge of absorption."]}, "run_times": {"this_property": ["r²SCAN DFPT Γ-point phonons, permittivity and Born charges with their ground state (34 atoms, 24 k-points, further k-points of its own for the field's response): 2.0 min on 16 vCPUs (AMD EPYC)."]}}